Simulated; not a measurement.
{"molecule": "FeOF2", "what": "How difluorooxoiron ionises, takes up an electron and breaks into ions, in the gas", "formula": "F2FeO", "about": "Each species is calculated as one molecule in vacuum, in its lowest form found. Molecules are chosen to fill series, and some have never been made.", "series": ["The ions of MOF2, in the gas", "The ions of Fe(O)X2, in the gas", "The ions of FeOFₙ, in the gas", "Ions by the loss of O from MOF2, in the gas", "Ions by the loss of O from Fe(O)X2, in the gas", "Ions by the loss of O from FeOFₙ, in the gas", "Ions by the loss of F from MOF2, in the gas", "Ions by the loss of X from Fe(O)X2, in the gas"], "method": {"program": "PySCF 2.15.1, with density fitting. Our own code converges most of its orbitals, by direct minimisation, moves the atoms, and does some of its sums in a faster order.", "structures": "Relaxed in ωB97X-D3(BJ) and def2-TZVP (def2-SVP on C and H past 12 atoms), with core potentials beyond Kr, and with diffuse s and p functions for an anion. Differences of its forces gave the harmonic vibrations. Hirshfeld's charges and spins rest on spherical, spin-restricted Hartree–Fock atoms in their ground configurations, with fractional fillings.", "search": "A neutral's shapes, conformers and spins were searched with the learned potential OrbMol-v2, and then with DFT. Each ion was relaxed in its likely spins, first in def2-SVP, from the neutral's structure, from forms that the potential proposed and, with up to 8 atoms, from stretched and bent ones. It's the lowest form that any start reached, even if its bonds changed. Other isomers weren't searched for, and may lie lower.", "energies": "Differences of single points on those structures, with all electrons and scalar relativity (X2C), in x2c-TZVPPall with diffuse s, p and d functions (on H, x2c-TZVPall with a diffuse s). Each electronic state is the lowest found in ωB97X-D3(BJ), and the other methods start from it. Open shells are unrestricted, and so is a singlet where that was found to lower it. The main method is ωB97M-V, whose VV10 term is added after convergence, and B2GP-PLYP is a double hybrid. Each species has the spin that is lowest in ωB97M-V, unless all three other functionals put another lower. PBE0, and r²SCAN more so, tend to spread a hole or an extra electron too widely, which makes such ions too stable. An anion counts only if it holds its electron, in ωB97M-V and at its own structure, since the energy of one that doesn't depends on the basis.", "CCSD(T)": "On BHandHLYP's determinant of the same state, in x2c-QZVPPall with diffuse s to f functions (on H, x2c-TZVPPall with diffuse s and p). The empty orbitals are cut to the natural ones with fillings over about 10⁻⁴, and MP2 adds the rest. The valence is correlated, with the outer core of groups 1 to 12 and the filled d shell of groups 13 and 14. It isn't extrapolated to a complete basis.", "shared_terms": "Every method's value includes the same spin–orbit shift, from two-component X2C with Boettger's screening, in a split-valence basis, with 30% exact and 70% non-collinear Slater exchange, whose spin part is scaled where a transition metal's spin would otherwise change. In tests that scaling itself lowered a state by up to 0.14 eV (2% of an ionisation energy), and which states had it isn't recorded. The shift can also miss much of a degenerate level's lowering, which matters most in small radicals of heavy metals. Adiabatic values and thresholds are for 0 K, with the same unscaled zero-point energies. Vertical ones have none. An affinity is positive where the anion lies below the neutral.", "neutrals_whose_search_was_refined_in_PBE0-D3(BJ)_in_dft": ["FeF2"]}, "checks_against_measurements": ["On 24 measured vertical ionisation energies of transition metals' compounds (d⁰ and d¹⁰ halides and oxides, metallocenes and two carbonyls), ωB97M-V is off by a mean of 0.22 eV (2.3%), which passes the limit of 5% that was set beforehand, as do its trends. It had no case like this one, so this counts as unchecked.", "On 23 measured adiabatic ionisation energies of transition metals' compounds (small oxides, carbonyls, Cp compounds and three monofluorides), ωB97M-V is off by a mean of 0.22 eV (2.9%), which passes the limit of 5% that was set beforehand, as do its trends. It had no case like this one, so this counts as unchecked.", "On 36 measured adiabatic electron affinities of transition metals' compounds (mostly oxides and carbonyls, with only two halides), ωB97M-V is off by a mean of 0.20 eV (9.8%), which passes the limit of 12% that was set beforehand, as do its trends. It had no case like this one, so this counts as unchecked.", "On 14 measured vertical detachment energies (two thirds of them of metal halides' closed-shell anions), ωB97M-V is off by a mean of 0.13 eV (2.7%), but that is too few to judge. It gave no value for 1 more. Its mean signed error is -2.0%, and its largest is 0.22 eV. Its differences between related molecules are 17% off, and 5 of the 5 that are clearly not zero have the right sign. The other methods' mean errors are PBE0-D3(BJ) 11.1% on 14, r²SCAN-D4 15.0% on 14, B2GP-PLYP-D3(BJ) 5.4% on 14, CCSD(T) 1.2% on 14.", "On 16 measured thresholds of dissociative ionisation (of halomethanes, three hydrides and three carbonyls), ωB97M-V is off by a mean of 0.25 eV (2.1%), which passes the limit of 3% that was set beforehand, as do its trends. It had no case like this one, so this counts as unchecked.", "Vertical affinities and the other thresholds have no check of their own."], "check_of_the_search": "120 of these molecules, of up to 25 atoms, were drawn at random and calculated again from other starts, with twice the search. Of 63 main-group ones, 59 kept their ionisation energies and adiabatic affinity within 0.05 eV (about 0.5% of an ionisation energy), and in 1 a value changed by over 0.2 eV or only one search found the ion. Of 57 with a transition metal, 54 kept their ionisation energies and adiabatic affinity within 0.05 eV (about 0.5% of an ionisation energy), and in none a value changed by over 0.2 eV or only one search found the ion.", "check_in_a_second_code": "Psi4 1.11 repeated ωB97M-V's single points for 56 small molecules drawn at random, from its own first guess and with no search for the electronic state. Of 99 adiabatic ionisation energies and affinities, 88 agree within 0.02 eV (about 0.2% of an ionisation energy, or 1% of an affinity), and 9 differ by over 0.1 eV. In 8 of those Psi4's total energies are the higher, as they would be if it stopped in a higher state. The median difference is 0.3 meV. ", "doubts": ["Some of these results are doubtful; see the notes after them."], "ionisation": {"vertical_ionisation_energy": {"eV": {"ωB97M-V": 11.92, "PBE0-D3(BJ)": 11.77, "r²SCAN-D4": 11.38, "B2GP-PLYP-D3(BJ)": 11.71, "CCSD(T)": 11.97}, "agreement": "They agree on its sign, and span 0.59 eV (5% of ωB97M-V's).", "of_which_eV": {"spin–orbit": 0.0}}, "adiabatic_ionisation_energy": {"eV": {"ωB97M-V": 11.72, "PBE0-D3(BJ)": 11.56, "r²SCAN-D4": 11.23, "B2GP-PLYP-D3(BJ)": 11.49, "CCSD(T)": 11.81}, "agreement": "They agree on its sign, and span 0.58 eV (5% of ωB97M-V's).", "of_which_eV": {"zero-point": -0.01, "spin–orbit": 0.0}}, "the_ion's_relaxation_from_the_neutral's_structure_in_ωB97M-V_eV": -0.2, "the_orbital_that_is_emptied_in_ωB97M-V": {"percent_on": {"O 2p": 86, "Fe 3d": 9, "F 2p": 4}, "rms_radius_Å": 1.0, "without_that_electron_it_is_a": "quartet"}}, "attachment": {"vertical_electron_affinity": {"eV": {"ωB97M-V": 3.25, "PBE0-D3(BJ)": 3.0, "r²SCAN-D4": 2.83, "B2GP-PLYP-D3(BJ)": 3.76, "CCSD(T)": 3.05}, "agreement": "They agree on its sign, and span 0.93 eV (29% of ωB97M-V's).", "of_which_eV": {"spin–orbit": 0.0}}, "adiabatic_electron_affinity": {"eV": {"ωB97M-V": 3.83, "PBE0-D3(BJ)": 3.61, "r²SCAN-D4": 3.1, "B2GP-PLYP-D3(BJ)": 4.92, "CCSD(T)": 3.7}, "agreement": "They agree on its sign, and span 1.82 eV (48% of ωB97M-V's).", "of_which_eV": {"zero-point": 0.04, "spin–orbit": 0.0}}, "anion's_vertical_detachment_energy": {"eV": {"ωB97M-V": 4.12, "PBE0-D3(BJ)": 3.98, "r²SCAN-D4": 3.73, "B2GP-PLYP-D3(BJ)": 4.49, "CCSD(T)": 4.25}, "agreement": "They agree on its sign, and span 0.76 eV (18% of ωB97M-V's).", "of_which_eV": {"spin–orbit": 0.0}}, "the_ion's_relaxation_from_the_neutral's_structure_in_ωB97M-V_eV": -0.55, "the_extra_electron's_orbital_in_the_relaxed_anion_in_ωB97M-V": {"percent_on": {"O 2p": 90, "Fe 3d": 6}, "rms_radius_Å": 1.1, "without_that_electron_it_is_a": "quintet"}}, "breaking": {"a_threshold_is": "The least energy that an electron has to bring, for two parts at rest in their lowest forms. An ion can appear later than that, since no barrier or rate of breaking is calculated, and attachment happens only at the molecule's resonances, which aren't calculated either. A negative threshold means that the step gives out energy. To break a bond into neutrals or an ion pair, an electron usually has to excite the molecule first, which can take several eV more than the energy given. Only the breaks that are listed were calculated, and another, such as one within a ligand or the loss of H2 or HX, may need less.", "breaks": [{"parts": [{"species": "FeF2", "name": "iron difluoride", "spins": {"FeF2": "quintet", "FeF2⁺": "sextet", "FeF2⁻": "quartet"}, "in_ωB97M-V_eV": {"adiabatic ionisation energy": 10.96, "adiabatic electron affinity": 1.5}}, {"species": "O", "name": "oxygen atom", "spins": {"O": "triplet", "O⁺": "quartet", "O⁻": "doublet"}, "in_ωB97M-V_eV": {"adiabatic ionisation energy": 13.79, "adiabatic electron affinity": 1.47}}], "thresholds": [{"bond dissociation energy at 0 K": "FeOF2 → FeF2 + O", "eV": {"ωB97M-V": 1.85, "PBE0-D3(BJ)": 2.1, "r²SCAN-D4": 3.21, "B2GP-PLYP-D3(BJ)": 0.87, "CCSD(T)": 2.38}, "agreement": "They agree on its sign, and span 2.34 eV (126% of ωB97M-V's).", "of_which_eV": {"zero-point": -0.08, "spin–orbit": 0.0}}, {"dissociative ionisation": "e⁻ + FeOF2 → FeF2⁺ + O + 2 e⁻", "eV": {"ωB97M-V": 12.81, "PBE0-D3(BJ)": 12.85, "r²SCAN-D4": 13.59, "B2GP-PLYP-D3(BJ)": 11.84, "CCSD(T)": 13.11}, "agreement": "They agree on its sign, and span 1.75 eV (14% of ωB97M-V's).", "of_which_eV": {"zero-point": -0.08, "spin–orbit": 0.0}, "dissociation_energy_of_FeOF2⁺_into_these_in_ωB97M-V_eV": 1.1}, {"dissociative ionisation": "e⁻ + FeOF2 → FeF2 + O⁺ + 2 e⁻", "eV": {"ωB97M-V": 15.64, "PBE0-D3(BJ)": 15.93, "r²SCAN-D4": 16.89, "B2GP-PLYP-D3(BJ)": 14.52, "CCSD(T)": 15.88}, "agreement": "They agree on its sign, and span 2.37 eV (15% of ωB97M-V's).", "of_which_eV": {"zero-point": -0.08, "spin–orbit": 0.0}, "dissociation_energy_of_FeOF2⁺_into_these_in_ωB97M-V_eV": 3.92}, {"dissociative attachment": "e⁻ + FeOF2 → FeF2⁻ + O", "eV": {"ωB97M-V": 0.36, "PBE0-D3(BJ)": 0.75, "r²SCAN-D4": 1.68, "B2GP-PLYP-D3(BJ)": -0.35, "CCSD(T)": 1.02}, "agreement": "They disagree on its sign, and span 2.03 eV (564% of ωB97M-V's).", "of_which_eV": {"zero-point": -0.1, "spin–orbit": 0.0}, "dissociation_energy_of_FeOF2⁻_into_these_in_ωB97M-V_eV": 4.19}, {"dissociative attachment": "e⁻ + FeOF2 → FeF2 + O⁻", "eV": {"ωB97M-V": 0.38, "PBE0-D3(BJ)": 0.73, "r²SCAN-D4": 1.72, "B2GP-PLYP-D3(BJ)": -0.5, "CCSD(T)": 0.99}, "agreement": "They disagree on its sign, and span 2.22 eV (584% of ωB97M-V's).", "of_which_eV": {"zero-point": -0.08, "spin–orbit": 0.0}, "dissociation_energy_of_FeOF2⁻_into_these_in_ωB97M-V_eV": 4.21}, {"ion pair": "e⁻ + FeOF2 → FeF2⁺ + O⁻ + e⁻", "eV": {"ωB97M-V": 11.35, "PBE0-D3(BJ)": 11.49, "r²SCAN-D4": 12.1, "B2GP-PLYP-D3(BJ)": 10.47, "CCSD(T)": 11.72}, "agreement": "They agree on its sign, and span 1.63 eV (14% of ωB97M-V's).", "of_which_eV": {"zero-point": -0.08, "spin–orbit": 0.0}}]}, {"parts": [{"species": "FeOF", "name": "fluorooxoiron", "spins": {"FeOF": "sextet", "FeOF⁺": "quintet", "FeOF⁻": "quintet"}, "in_ωB97M-V_eV": {"adiabatic ionisation energy": 10.82, "adiabatic electron affinity": 2.54}}, {"species": "F", "name": "fluorine atom", "spins": {"F": "doublet", "F⁺": "triplet", "F⁻": "singlet"}, "in_ωB97M-V_eV": {"adiabatic ionisation energy": 17.43, "adiabatic electron affinity": 3.34}}], "thresholds": [{"bond dissociation energy at 0 K": "FeOF2 → FeOF + F", "eV": {"ωB97M-V": 3.43, "PBE0-D3(BJ)": 3.41, "r²SCAN-D4": 4.05, "B2GP-PLYP-D3(BJ)": 2.14, "CCSD(T)": 3.55}, "agreement": "They agree on its sign, and span 1.91 eV (56% of ωB97M-V's).", "of_which_eV": {"zero-point": -0.09, "spin–orbit": 0.0}}, {"dissociative ionisation": "e⁻ + FeOF2 → FeOF⁺ + F + 2 e⁻", "eV": {"ωB97M-V": 14.25, "PBE0-D3(BJ)": 14.17, "r²SCAN-D4": 14.38, "B2GP-PLYP-D3(BJ)": 13.74, "CCSD(T)": 14.32}, "agreement": "They agree on its sign, and span 0.64 eV (4% of ωB97M-V's).", "of_which_eV": {"zero-point": -0.06, "spin–orbit": 0.0}, "dissociation_energy_of_FeOF2⁺_into_these_in_ωB97M-V_eV": 2.53}, {"dissociative ionisation": "e⁻ + FeOF2 → FeOF + F⁺ + 2 e⁻", "eV": {"ωB97M-V": 20.86, "PBE0-D3(BJ)": 20.84, "r²SCAN-D4": 21.58, "B2GP-PLYP-D3(BJ)": 19.51, "CCSD(T)": 20.88}, "agreement": "They agree on its sign, and span 2.07 eV (10% of ωB97M-V's).", "of_which_eV": {"zero-point": -0.09, "spin–orbit": 0.0}, "dissociation_energy_of_FeOF2⁺_into_these_in_ωB97M-V_eV": 9.14}, {"dissociative attachment": "e⁻ + FeOF2 → FeOF⁻ + F", "eV": {"ωB97M-V": 0.89, "PBE0-D3(BJ)": 1.09, "r²SCAN-D4": 1.82, "B2GP-PLYP-D3(BJ)": -0.12, "CCSD(T)": 1.35}, "agreement": "They disagree on its sign, and span 1.94 eV (218% of ωB97M-V's).", "of_which_eV": {"zero-point": -0.08, "spin–orbit": 0.0}, "dissociation_energy_of_FeOF2⁻_into_these_in_ωB97M-V_eV": 4.71}, {"dissociative attachment": "e⁻ + FeOF2 → FeOF + F⁻", "eV": {"ωB97M-V": 0.09, "PBE0-D3(BJ)": 0.19, "r²SCAN-D4": 0.76, "B2GP-PLYP-D3(BJ)": -1.21, "CCSD(T)": 0.21}, "agreement": "They disagree on its sign, and span 1.97 eV (2189% of ωB97M-V's).", "of_which_eV": {"zero-point": -0.09, "spin–orbit": 0.0}, "dissociation_energy_of_FeOF2⁻_into_these_in_ωB97M-V_eV": 3.92}, {"ion pair": "e⁻ + FeOF2 → FeOF⁺ + F⁻ + e⁻", "eV": {"ωB97M-V": 10.91, "PBE0-D3(BJ)": 10.95, "r²SCAN-D4": 11.09, "B2GP-PLYP-D3(BJ)": 10.38, "CCSD(T)": 10.97}, "agreement": "They agree on its sign, and span 0.71 eV (7% of ωB97M-V's).", "of_which_eV": {"zero-point": -0.06, "spin–orbit": 0.0}}]}], "notes": ["In ωB97M-V the lowest dissociative ionisation here is e⁻ + FeOF2 → FeF2⁺ + O + 2 e⁻, at 12.81 eV. It's the lowest in the other methods too.", "In ωB97M-V the lowest dissociative attachment here is e⁻ + FeOF2 → FeOF + F⁻, at 0.09 eV. It's the lowest in the other methods too."]}, "structures": [{"species": "FeOF2", "spin": "quintet", "⟨S²⟩_in_ωB97M-V": 6.08, "spins_relaxed": ["singlet", "triplet", "quintet"], "electronic_energies_of_other_low_spins_over_this_one_eV": {"triplet": {"ωB97M-V": 0.3, "PBE0-D3(BJ)": 0.37, "r²SCAN-D4": 0.19, "B2GP-PLYP-D3(BJ)": 0.05, "note": "This is a mixture of spins (⟨S²⟩ is 2.20 in ωB97M-V), so the pure triplet's gap may differ much."}}, "starts_relaxed": {"by the learned potential": 42, "by DFT": 15}, "in_ωB97X-D3(BJ)": {"parts": [{"part": "Fe", "count": 1, "Hirshfeld_charge_e": 0.73, "Hirshfeld_spin": 3.21}, {"part": "O", "count": 1, "distances_Å": {"Fe–O": 1.576}, "Hirshfeld_charge_e": -0.21, "Hirshfeld_spin": 0.51}, {"part": "F", "count": 2, "distances_Å": {"Fe–F": 1.733}, "Hirshfeld_charge_e": -0.26, "Hirshfeld_spin": 0.14}], "angles_degrees": {"F–Fe–F": [145], "F–Fe–O": [108]}, "zero_point_energy_eV": 0.186, "harmonic_wavenumbers_cm⁻¹": "157 203 229 651 786 976", "atoms_Å": "Fe 0.000 0.000 0.000; O -1.184 0.615 -0.840; F 0.128 0.908 1.471; F 0.660 -1.319 -0.911"}}, {"species": "FeOF2⁺", "spin": "quartet", "⟨S²⟩_in_ωB97M-V": 4.56, "spins_relaxed": ["doublet", "quartet", "sextet"], "electronic_energies_of_other_low_spins_over_this_one_eV": {"sextet": {"ωB97M-V": 0.29, "PBE0-D3(BJ)": 0.29, "r²SCAN-D4": 0.44, "B2GP-PLYP-D3(BJ)": -0.66}, "doublet": {"ωB97M-V": 0.53, "PBE0-D3(BJ)": 0.61, "r²SCAN-D4": 0.71, "B2GP-PLYP-D3(BJ)": 0.31, "note": "This is a mixture of spins (⟨S²⟩ is 2.58 in ωB97M-V), so the pure doublet's gap may differ much."}}, "starts_relaxed": {"by the learned potential": 60, "by DFT": 24}, "in_ωB97X-D3(BJ)": {"parts": [{"part": "Fe", "count": 1, "Hirshfeld_charge_e": 1.01, "Hirshfeld_spin": 3.19}, {"part": "O", "count": 1, "distances_Å": {"Fe–O": 1.618}, "Hirshfeld_charge_e": 0.12, "Hirshfeld_spin": -0.67}, {"part": "F", "count": 2, "distances_Å": {"Fe–F": 1.663}, "Hirshfeld_charge_e": -0.07, "Hirshfeld_spin": 0.24}], "angles_degrees": {"F–Fe–F": [144], "F–Fe–O": [108]}, "zero_point_energy_eV": 0.18, "harmonic_wavenumbers_cm⁻¹": "142 181 235 639 786 916", "atoms_Å": "Fe 0.000 0.000 0.000; O -1.091 0.737 -0.941; F 0.082 0.826 1.441; F 0.611 -1.300 -0.838"}}, {"species": "FeOF2⁻", "spin": "sextet", "⟨S²⟩_in_ωB97M-V": 8.77, "spins_relaxed": ["doublet", "quartet", "sextet"], "electronic_energies_of_other_low_spins_over_this_one_eV": {"quartet": {"ωB97M-V": 0.3, "PBE0-D3(BJ)": 0.41, "r²SCAN-D4": 0.37, "B2GP-PLYP-D3(BJ)": 0.73, "note": "This is a mixture of spins (⟨S²⟩ is 4.39 in ωB97M-V), so the pure quartet's gap may differ much."}}, "starts_relaxed": {"by the learned potential": 44, "by DFT": 17}, "in_ωB97X-D3(BJ)": {"parts": [{"part": "Fe", "count": 1, "Hirshfeld_charge_e": 0.42, "Hirshfeld_spin": 4.05}, {"part": "O", "count": 1, "distances_Å": {"Fe–O": 1.684}, "Hirshfeld_charge_e": -0.57, "Hirshfeld_spin": 0.68}, {"part": "F", "count": 2, "distances_Å": {"Fe–F": 1.869}, "Hirshfeld_charge_e": -0.42, "Hirshfeld_spin": 0.14}], "angles_degrees": {"F–Fe–F": [111], "F–Fe–O": [125]}, "zero_point_energy_eV": 0.151, "harmonic_wavenumbers_cm⁻¹": "165 166 184 529 541 848", "atoms_Å": "Fe 0.000 0.000 0.000; O -1.462 0.410 -0.727; F 0.663 0.774 1.567; F 1.181 -1.292 -0.653"}}], "notes_on_the_results": {"doubts": ["ωB97M-V is 0.66 eV from CCSD(T) for e⁻ + FeOF2 → FeF2⁻ + O (and over 0.35 eV for 4 more thresholds), so the main value is unsure.", "CCSD(T) is unsure, since its triples move it by 0.93 eV for e⁻ + FeOF2 → FeF2 + O⁺ + 2 e⁻ (and over 0.6 eV for 4 more thresholds).", "The double hybrid lies 1.32 eV outside the other functionals' range for e⁻ + FeOF2 → FeOF + F⁺ + 2 e⁻ (and over 0.6 eV for the adiabatic electron affinity and 9 more thresholds). Either side may be wrong, as where one determinant describes a species badly.", "In the reference determinant of B2GP-PLYP-D3(BJ), FeOF2 is a mixture of spins (⟨S²⟩ is 6.86, against 6.00 for a pure quintet), which makes B2GP-PLYP-D3(BJ) less sure.", "In B2GP-PLYP-D3(BJ), FeOF2 slid away from the electronic state that it started in.", "The methods disagree on the spin of FeOF2⁺: the sextet is lower in B2GP-PLYP-D3(BJ), by up to 0.66 eV. The relaxed FeOF2⁺ is taken as the quartet in every method.", "In ωB97M-V, FeOF2⁺ is a mixture of spins (⟨S²⟩ is 4.56, against 3.75 for a pure quartet), and no energy is corrected for that.", "In the reference determinant of CCSD(T), FeF2⁻ is a mixture of spins (⟨S²⟩ is 4.22, against 3.75 for a pure quartet), which makes CCSD(T) and B2GP-PLYP-D3(BJ) less sure.", "The quartet of FeOF lies too close to its sextet to be sure of its spin.", "The methods disagree on the spin of FeOF⁺: the triplet is lower in B2GP-PLYP-D3(BJ), by up to 0.04 eV. The relaxed FeOF⁺ is taken as the quintet in every method.", "The methods disagree on the spin of FeOF⁺: the septet is lower in B2GP-PLYP-D3(BJ), by up to 0.09 eV. The relaxed FeOF⁺ is taken as the quintet in every method.", "In the reference determinant of CCSD(T), FeOF⁺ is a mixture of spins (⟨S²⟩ is 6.64, against 6.00 for a pure quintet), which makes CCSD(T) and B2GP-PLYP-D3(BJ) less sure.", "In B2GP-PLYP-D3(BJ), FeOF⁺ slid away from the electronic state that it started in.", "In ωB97M-V, FeOF2⁺ at the neutral's structure is a mixture of spins (⟨S²⟩ is 4.49, against 3.75 for a pure quartet), and no energy is corrected for that.", "In the reference determinant of B2GP-PLYP-D3(BJ), FeOF2⁻ at the neutral's structure is a mixture of spins (⟨S²⟩ is 4.28, against 3.75 for a pure quartet), which makes B2GP-PLYP-D3(BJ) less sure.", "In ωB97M-V, FeOF2 at the anion's structure is a mixture of spins (⟨S²⟩ is 6.71, against 6.00 for a pure quintet), and no energy is corrected for that.", "In B2GP-PLYP-D3(BJ) the adiabatic affinity is above the vertical detachment energy, by up to 0.40 eV in electronic energy, which a method's own lowest structures and states couldn't give. These are single points on ωB97X-D3(BJ)'s, so at least one of the two values is poor there."]}, "run_times": ["search over shapes, conformers and spins, with the learned potential OrbMol-v2, 2 runs (3 to 4 atoms): 14 to 19 s each on 4 vCPUs (AMD EPYC).", "ωB97X-D3(BJ) relaxations of a neutral species, with its vibrations, and its single points in four functionals and with spin–orbit coupling, and its ions at that structure, its Hartree–Fock orbitals and its dipole in small fields, in PySCF, 5 runs (1 to 4 atoms): 14 to 794 s each on 4 vCPUs (AMD EPYC).", "CCSD(T) in a quadruple-zeta basis, in PySCF, 6 runs (4 atoms): 216 to 757 s each on 16 vCPUs (AMD EPYC, Intel Xeon).", "search over the ions' shapes, conformers and spins, with the learned potential OrbMol-v2, 3 runs (3 to 4 atoms): 15 to 30 s each on 4 vCPUs (AMD EPYC, Intel Xeon).", "ωB97X-D3(BJ) relaxations of a cation, with its vibrations, and its single points in four functionals and with spin–orbit coupling, in PySCF, 5 runs (1 to 4 atoms): 7 to 979 s each on 4 vCPUs (AMD EPYC).", "ωB97X-D3(BJ) relaxations of an anion, with its vibrations, and its single points in four functionals and with spin–orbit coupling, in PySCF, 5 runs (1 to 4 atoms): 10 to 612 s each on 4 vCPUs (AMD EPYC, Intel Xeon).", "CCSD(T) in a quadruple-zeta basis, in PySCF, 12 runs (3 atoms): 126 to 304 s each on 8 vCPUs (AMD EPYC).", "CCSD(T) in a quadruple-zeta basis, in PySCF, 6 runs (1 atoms): 5 to 10 s each on 4 vCPUs (AMD EPYC)."]}